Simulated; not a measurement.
{"what": "The passage of one Cu atom through monolayer 1H-MoSe₂ with two neighbouring empty Se columns.", "series": ["Metals through monolayer 1H-MoSe₂ with two neighbouring empty Se columns (the metal changes)", "Cu through openings in monolayer 1H-MoSe₂ (the opening changes)"], "method": "Plane-wave PAW DFT in our DFT code, with a smooth cutoff about 450 eV, Gaussian smearing of 0.01 eV, a dipole correction and a search for lower electronic states at each minimum and top. Structures, and every value that names no other method, are from r²SCAN+rVV10 on Γ alone, at its own lattice constant. The values of HSE06+rVV10, rev-vdW-DF2, RPBE are single points at those structures, and not their own minima or saddles. HSE06's rVV10 has our DFT code's own fitted damping. RPBE has no dispersion. Each value under energies includes the change that r²SCAN+rVV10 gave on a Γ-centred 3×3 k-mesh. The periodic cell is neutral, with one guest, and the sheet free-standing, with no substrate, metal film or field. Energies are static, with no zero-point or thermal terms, and with collinear spin and no spin–orbit coupling.", "search": "The learned potential PET-MAD-S 1.6 proposed the structures: it dropped the atom on up to ten spots of each face (or of one, where they're alike) and put it at 16 random places in the sheet, all within 3.1 Å of the defect's middle, and relaxed 11 ways through, of which 2 had their minima relaxed in DFT. The minima and tops given here were then relaxed in r²SCAN+rVV10, with every atom free and the cell fixed, the tops by a climbing elastic band. The atom was also dropped into the widest channel in r²SCAN+rVV10 itself. The path is the lowest over all those hops, which may be joined through copies by symmetry. Hops that looked far lower than the highest weren't climbed. No path was tried on which the atom stays behind in place of one of the sheet's, so a lower route may exist. The landings and the path were chosen on the coarser k-mesh. In choosing the deepest minimum, three more within 0.15 eV of the lowest were also compared on the finer one.", "lab_check": "The barriers are unchecked, as we found no measured one for a metal's passage through a known opening. Against related measurements, mostly on supported sheets or bulk crystals, r²SCAN+rVV10 missed two of our marks. Taking a top under the free atom's energy plus 0.3 eV as passable, it gave 4 of 5 reported outcomes (3 of them inferred with DFT's help), but not the only one that was blocked, Au at bilayer silica. For K on graphene it gave a binding 46% (0.46 eV) stronger, and a height just over 7% lower, than those on graphite, against marks of 25% and 7%. It met our marks on 6 bond lengths in graphene's holes (1.2% off on average; 4 are EXAFS fits of N-doped carbon powders) and on adatoms' sites and magnetism (5 of 6 right, but not Co's site).", "known_errors": "The search can miss a lower path or minimum. A second one, with other random starts and twice the effort, moved 5 of 58 random cases' barriers by over 0.1 eV: one down by 0.4 eV (53%), and four up by 8 to 14%. Another learned potential led DFT to a barrier over 0.1 eV lower in 2 of 27 (by 4 to 5%), and to such a deeper minimum in 1 of 28 (by 7% of its binding). Cells about twice as large moved 10 barriers by 0.05 eV on average (1.5% of their mean, but 45% of the smallest), and their binding energies by up to 7%, though the cases that depend most on the k-mesh weren't among them. In 4 cases VASP, on the same structures, differed by up to 0.02 eV in the barrier (at most 8%) and up to 0.13 eV in the binding energy (29% of that one).", "definitions": "A minimum counts if the guest has pulled none of the sheet's atoms from its place and lies within 3.9 Å of the defect's axis, or else only where no other was found. A landing is the lowest such one that an atom dropped from that side relaxed into, which can lie within the sheet, or at which the proposed paths stopped at over 2.2 Å from the middle on that side, if the way from there has the same top. A barrier is the path's top over that landing, so it leaves out the energy to get away again afterwards. The binding energy is the free atom's and the empty sheet's, less that of the deepest minimum that counts, which needn't lie on the path. A height is over the sheet's middle plane, as that lies about the atom. The solid metal is fcc Cu.", "empty_sheet": {"cell": "Mo27Se50", "unstrained_lattice_constant_A": 3.304, "faces_are_alike": true, "widest_straight_channel_radius_to_the_nuclei_A": 2.0, "cell_moment_muB": {"r²SCAN+rVV10": 0.0, "HSE06+rVV10": 0.0, "rev-vdW-DF2": 0.0, "RPBE": 0.0}, "highest_filled_and_lowest_empty_level_from_the_upper_vacuum_eV": {"r²SCAN+rVV10": [-5.41, -4.77], "HSE06+rVV10": [-5.7, -4.52]}, "about": "This is the lowest form that was found from starts near the plain cut. One whose atoms have hopped to other sites could be lower.", "largest_move_as_the_opening_relaxed_A": 1.86}, "free_atom_moment_muB": {"r²SCAN+rVV10": 1.0, "HSE06+rVV10": 1.0, "rev-vdW-DF2": 1.0, "RPBE": 1.0}, "outcome": "In r²SCAN+rVV10 the opening holds the atom 2.0 eV more tightly than the perfect sheet does, so getting away costs more than passing.", "energies": {"barrier_from_above_eV": {"r²SCAN+rVV10": 1.31, "HSE06+rVV10": 1.46, "rev-vdW-DF2": 1.1, "RPBE": 1.33}, "binding_energy_eV": {"r²SCAN+rVV10": 3.66, "HSE06+rVV10": 3.37, "rev-vdW-DF2": 3.02, "RPBE": 2.4}, "top_over_the_free_atom_eV": {"r²SCAN+rVV10": -2.36, "HSE06+rVV10": -1.91, "rev-vdW-DF2": -1.92, "RPBE": -1.06}, "deepest_minimum_over_the_solid_metal_eV": {"r²SCAN+rVV10": 0.47}, "top_over_the_solid_metal_eV": {"r²SCAN+rVV10": 1.78}, "deepest_minimum_over_an_adatom_on_the_perfect_sheet_eV": {"r²SCAN+rVV10": -2.04, "HSE06+rVV10": -2.11, "rev-vdW-DF2": -1.8, "RPBE": -1.72}, "top_over_an_adatom_on_the_perfect_sheet_eV": {"r²SCAN+rVV10": -0.73, "HSE06+rVV10": -0.65, "rev-vdW-DF2": -0.7, "RPBE": -0.39}}, "agreement": {"barrier_from_above": "The 4 functionals span 0.36 eV (27% of r²SCAN+rVV10's value), and agree on the sign.", "binding_energy": "The 4 functionals span 1.26 eV (34% of r²SCAN+rVV10's value), and agree on the sign.", "top_over_the_free_atom": "The 4 functionals span 1.30 eV (55% of r²SCAN+rVV10's value), and agree on the sign."}, "rates": {"about": "log₁₀ of the passages a second of an atom at the upper landing, by Arrhenius's law with an assumed, and not calculated, attempt frequency of 10¹³ per second. It leaves out getting away on the far side, and the atom's leaving by easier ways.", "at_100_C": {"r²SCAN+rVV10": -4.7, "HSE06+rVV10": -6.7, "rev-vdW-DF2": -1.9, "RPBE": -5.0, "spread_in_decades": 4.9}, "at_400_C": {"r²SCAN+rVV10": 3.2, "HSE06+rVV10": 2.1, "rev-vdW-DF2": 4.8, "RPBE": 3.0, "spread_in_decades": 2.7}}, "landing_from_above": {"height_A": 1.41, "nearest_neighbours_A": {"Se": [2.4, 2.5, 2.52], "Mo": [2.5, 2.54, 2.69, 2.97]}, "guest_hirshfeld_moment_muB": 0.0, "guest_bader_charge_e": 0.11, "largest_move_of_a_sheet_atom_A": 0.18, "cell_moment_muB": {"r²SCAN+rVV10": 1.0, "HSE06+rVV10": 1.0, "rev-vdW-DF2": 1.0, "RPBE": 1.0}, "highest_filled_and_lowest_empty_level_from_the_upper_vacuum_eV": {"r²SCAN+rVV10": [-5.15, -4.66], "HSE06+rVV10": [-5.4, -4.54]}}, "top_of_the_path": {"height_A": -0.01, "nearest_neighbours_A": {"Mo": [2.34, 2.39, 2.49, 2.75], "Se": [2.53, 2.63, 2.7]}, "guest_hirshfeld_moment_muB": 0.05, "guest_bader_charge_e": 0.0, "sheet_bonds_opened": ["Mo–Se from 2.53 to 3.48 Å"], "sheet_bonds_made": ["Mo–Se from 4.20 to 2.62 Å"], "largest_move_of_a_sheet_atom_A": 1.39, "cell_moment_muB": {"r²SCAN+rVV10": 1.0, "HSE06+rVV10": 1.0, "rev-vdW-DF2": 1.0, "RPBE": 1.0}, "highest_filled_and_lowest_empty_level_from_the_upper_vacuum_eV": {"r²SCAN+rVV10": [-5.39, -4.95], "HSE06+rVV10": [-5.7, -4.84]}, "energy_of_bending_the_sheet_alone_eV": 1.51}, "path": {"about": "From above to below, in r²SCAN+rVV10, without the finer mesh. Energies count from the landing from above, and the images' include the smearing's entropy.", "steps": [{"minimum_eV": 0.0, "height_A": 1.41, "nearest_neighbours_A": {"Se": [2.4, 2.5, 2.52], "Mo": [2.5, 2.54, 2.69, 2.97]}}, {"hop": "climbed", "top_eV": 1.31, "images_height_A": [1.41, 1.51, 1.03, -0.01, -1.08, -1.44, -1.4], "images_eV": [0.0, 0.3, 0.3, 1.31, 0.35, 0.36, 0.0], "images_cell_moment_muB": [1.0, 1.0, 1.0, 1.0, 1.0, 1.0, 1.0]}, {"minimum_eV": 0.0, "height_A": -1.41, "nearest_neighbours_A": {"Se": [2.4, 2.5, 2.52], "Mo": [2.5, 2.54, 2.69, 2.97]}}], "crosses_this_far_from_the_axis_A": 1.9, "higher_paths_tops_eV": [1.37]}, "structures": {"about": "Cartesian positions in Å, from r²SCAN+rVV10, of the guest and of 24 of the sheet's atoms about its way.", "cell": [[14.866, 8.583, 0.0], [-14.866, 8.583, 0.0], [0.0, 0.0, 17.0]], "empty": ["Mo 2.14 -0.85 0.00", "Se 3.93 -1.35 1.68", "Se 3.93 -1.35 -1.68", "Se -3.90 1.49 1.64", "Se -3.90 1.49 -1.64", "Mo -0.38 -0.86 0.00", "Mo -2.23 2.57 0.00", "Se -2.41 4.35 1.70", "Se -2.41 4.35 -1.70", "Mo 0.11 2.32 0.00", "Se 0.83 0.56 1.72", "Se 0.83 0.56 -1.72", "Mo -0.78 5.26 0.00", "Se 0.81 4.11 1.64", "Se 0.81 4.11 -1.64", "Mo -2.32 -3.28 0.00", "Se -0.70 -4.23 1.68", "Se -0.70 -4.23 -1.68", "Mo 0.88 -3.24 0.00", "Se -5.62 -1.36 1.63", "Se -5.62 -1.36 -1.63", "Mo -3.90 -0.42 0.00", "Se -2.21 -1.35 1.67", "Se -2.21 -1.35 -1.67"], "landing_from_above": ["Cu -1.56 0.77 1.45", "Mo 2.15 -0.88 0.00", "Se 3.95 -1.34 1.67", "Se 3.93 -1.34 -1.69", "Se -3.95 1.53 1.72", "Se -3.91 1.50 -1.60", "Mo -0.35 -0.95 0.03", "Mo -2.34 2.68 0.02", "Se -2.45 4.45 1.72", "Se -2.42 4.40 -1.74", "Mo 0.09 2.36 0.04", "Se 0.91 0.57 1.76", "Se 0.81 0.55 -1.65", "Mo -0.80 5.27 0.00", "Se 0.80 4.13 1.66", "Se 0.79 4.09 -1.64", "Mo -2.33 -3.33 0.00", "Se -0.70 -4.29 1.67", "Se -0.70 -4.26 -1.68", "Mo 0.88 -3.28 0.00", "Se -5.63 -1.37 1.65", "Se -5.60 -1.35 -1.60", "Mo -3.89 -0.42 0.05", "Se -2.23 -1.50 1.77", "Se -2.20 -1.38 -1.64"], "top_of_the_path": ["Cu -1.85 0.60 -0.05", "Mo 2.37 -0.83 -0.01", "Se 4.05 -1.47 1.72", "Se 4.05 -1.44 -1.70", "Se -3.90 1.48 1.61", "Se -3.88 1.50 -1.59", "Mo -0.10 -1.02 -0.15", "Mo -2.33 2.89 0.04", "Se -2.48 4.53 1.80", "Se -2.48 4.51 -1.74", "Mo 0.15 2.48 -0.01", "Se 2.03 1.23 1.45", "Se 1.02 0.58 -1.73", "Mo -0.85 5.36 0.01", "Se 0.68 4.20 1.69", "Se 0.71 4.18 -1.67", "Mo -2.33 -3.31 -0.01", "Se -0.70 -4.25 1.66", "Se -0.70 -4.27 -1.67", "Mo 0.94 -3.30 -0.01", "Se -5.69 -1.42 1.67", "Se -5.71 -1.42 -1.69", "Mo -4.06 -0.56 -0.02", "Se -2.06 -1.33 1.57", "Se -2.17 -1.41 -1.72"]}, "run_times": ["relaxation with r²SCAN+rVV10 in our DFT code (3 atoms): 7 s on 8 vCPUs (AMD EPYC).", "starting structures, relaxed by the learned potential PET-MAD-S 1.6 (77 atoms): 75 s on 4 vCPUs (AMD EPYC).", "r²SCAN+rVV10 relaxations in our DFT code, with searches for lower electronic states, 26 runs (77 to 78 atoms): 145 to 1,369 s each on 16 vCPUs (AMD EPYC).", "a search for resting places and paths, by the learned potential PET-MAD-S 1.6 (78 atoms): 710 s on 8 vCPUs (Intel Xeon).", "r²SCAN+rVV10 climbing elastic band in our DFT code, with a search for lower electronic states at its top, 2 runs (78 atoms): 1,074 to 1,484 s each on 16 vCPUs (AMD EPYC).", "single points in our DFT code, with searches for lower electronic states, by r²SCAN+rVV10, rev-vdW-DF2, RPBE, 7 runs (1 to 78 atoms): 31 to 1,559 s each on 16 vCPUs (AMD EPYC, Intel Xeon).", "HSE06+rVV10 single point in our DFT code, started from r²SCAN+rVV10's, with searches for lower electronic states, 4 runs (1 to 78 atoms): 22 to 102 s each on one H200.", "single points in our DFT code, with searches for lower electronic states, by r²SCAN+rVV10 (77 atoms): 330 s on 16 vCPUs (AMD EPYC).", "r²SCAN+rVV10 relaxation of the solid metal in our DFT code (1 atoms): 8 s on 8 vCPUs (AMD EPYC)."]}